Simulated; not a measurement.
{"formula": "MgZnSe2", "space_group": "P-4m2", "property": "a dopant's or impurity's charge states, levels and formation energy", "of": {"defect": "Cr on Zn's site"}, "series": ["Guests on Zn's site in MgZnSe2 (P-4m2)", "Cr on Zn's site in different crystals"], "results": {"r²SCAN+rVV10": {"method": {"name": "r²SCAN+rVV10 supercell at one k-point, searched from several starting structures in PBEsol, corrected for its size, and set against HSE06's band edges, with the energies of the states that are stable or nearly so from a larger supercell of 96 atoms", "program": "VASP 6.6.1 for the supercells and the alignment of the band edges, and our DFT code for the host's permittivities, gap in HSE06 and competing phases, with our own scripts for the search, the relaxations and the size correction", "known_error": "As it's run here, against 45 measured levels of 3d metals on a site (19 in Si or Ge), this method was 0.21 eV off on average, or 17% of the gap (101% at worst), and mostly too high, where guessing mid-gap is 24% off. Any that it didn't find in the gap (8) count as at its edge. That missed our pass mark, since it often mistook the change from one guest to another. As it's run here, 30 levels of 3d metals were 0.19 eV from measured ones on average, or 22% of their mean depth, and mostly too high. Any that it didn't find in the gap (1) count as at its edge. The tests of the method as it's run here weren't blind: the calculation, and our rules for which values count, were refined after results on those cases had been seen, though nothing was fitted to them. With earlier builds and no larger supercell, a blind test passed our mark on 28 levels of Ti to Cu, nearly all in tetrahedral semiconductors, whose depths were 0.18 eV from measured ones on average (21% of the mean depth), though both in gaps of over 3.5 eV were 0.8 eV too high. Formation energies were checked only for 8 interstitial 3d metals in Si, and were 0.43 eV (16%) from measured ones on average, and mostly too low.", "formation_energies": "They are VASP's, all raised by 0.04 eV, which is our DFT code's difference from it on single points at a charge of 0, each with its own elements. That is because VASP's PAW files here are lighter."}, "values": {"host_band_gap_in_HSE06_eV": 2.94, "stable_charges": [2, 1, 0, -1], "transition_levels": [{"charges": "+2/+1", "above_valence_band_eV": 0.12, "below_conduction_band_eV": 2.82}, {"charges": "+1/0", "above_valence_band_eV": 1.08, "below_conduction_band_eV": 1.86}, {"charges": "0/-1", "above_valence_band_eV": 2.34, "below_conduction_band_eV": 0.6}], "formation_energy_with_fermi_level_at_valence_band_top_eV": {"+2": -0.24, "+1": -0.12, "0": 0.97, "-1": 3.31}, "formation_energy_with_fermi_level_in_mid_gap_eV": 0.97, "growth_for_these_energies": {"favours_the_defect": "most", "chemical_potentials_from_elements_at_0_K_eV": {"Cr": 0.0, "Zn": -0.18}, "in_equilibrium_with": ["the phases into which the crystal would decompose, in its place", "elemental Cr", "solid ZnSe from the Materials Project", "solid ZnCr₂Se₄ from the Materials Project"]}, "unpaired_electrons": {"+2": 2, "+1": 3, "0": 4, "-1": 5}, "capture_of_a_carrier": {"charge_before": 1, "captures": "electron", "zero_phonon_line_eV": 1.86, "relaxation_energy_eV": 0.33, "mean_phonon_energy_meV": 31, "huang_rhys_factor": 10.6, "classical_barrier_to_nonradiative_capture_eV": 1.8, "emission_peak_if_radiative_eV": 1.53, "emission_width_at_300_K_eV": 0.32}}, "bader_charges": {"method": "Bader's partition of r²SCAN+rVV10's density in our DFT code, on VASP's structures and spins, in units of e. They are usually much smaller than formal charges.", "by_the_cell's_charge": {"+2": {"guest": 1.29, "atom_that_it_replaces": 0.85, "nearest_neighbours": [{"element": "Se", "count": 4, "mean_charge": -1.07, "in_the_perfect_crystal": -1.25}]}, "+1": {"guest": 1.28, "atom_that_it_replaces": 0.85, "nearest_neighbours": [{"element": "Se", "count": 4, "mean_charge": -1.21, "in_the_perfect_crystal": -1.25}]}, "0": {"guest": 1.13, "atom_that_it_replaces": 0.85, "nearest_neighbours": [{"element": "Se", "count": 4, "mean_charge": -1.32, "in_the_perfect_crystal": -1.25}]}, "−1": {"guest": 0.8, "atom_that_it_replaces": 0.85, "nearest_neighbours": [{"element": "Se", "count": 4, "mean_charge": -1.38, "in_the_perfect_crystal": -1.25}]}}}, "second_code": {"method": "Our DFT code repeated the stable states in r²SCAN+rVV10 as single points on VASP's structures and spins, with its own PAW files and its own energies of the elements. It then searched each for a lower electronic state, with the spin free and the atoms held. The structures, the band edges, any change in a larger supercell and any hydrogen-like estimate are taken from the first calculation, so those aren't checked.", "levels_above_valence_band": {"(+2/+1)": {"VASP_eV": 0.12, "dft_eV": 0.15, "difference_as_percent_of_the_gap": 1.0}, "(+1/0)": {"VASP_eV": 1.08, "dft_eV": 1.12, "difference_as_percent_of_the_gap": 1.2}, "(0/−1)": {"VASP_eV": 2.34, "dft_eV": 2.39, "difference_as_percent_of_the_gap": 1.5}}, "formation_energy_from_the_elements_in_mid_gap": {"VASP_eV": 1.1, "dft_eV": 1.15, "difference_as_percent": 3.7}, "search_by_charge": {"+2": "It found no state more than 0.05 eV lower.", "+1": "It found no state more than 0.05 eV lower.", "0": "It found no state more than 0.05 eV lower.", "−1": "It found no state more than 0.05 eV lower."}}}, "HSE06": {"method": {"name": "HSE06 supercell at one k-point, with the atoms relaxed from where r²SCAN+rVV10 left them after a search in PBEsol, and corrected for its size, with r²SCAN+rVV10's changes of energy in a larger supercell of 96 atoms", "program": "Our DFT code, after the semilocal runs in VASP 6.6.1, with our own scripts for the search, the relaxations and the size correction", "known_error": "As it's run here, against 45 measured levels of 3d metals on a site (19 in Si or Ge), this method was 0.18 eV off on average, or 16% of the gap (101% at worst), where guessing mid-gap is 24% off. Any that it didn't find in the gap (7) count as at its edge. That missed our pass mark, since it often mistook the change from one guest to another. As it's run here, 30 levels of 3d metals were 0.18 eV from measured ones on average, or 21% of their mean depth. Any that it didn't find in the gap (5) count as at its edge. The tests of the method as it's run here weren't blind: the calculation, and our rules for which values count, were refined after results on those cases had been seen, though nothing was fitted to them."}, "values": {"host_band_gap_eV": 2.94, "stable_charges": [1, 0, -1], "transition_levels": [{"charges": "+1/0", "above_valence_band_eV": 0.75, "below_conduction_band_eV": 2.19}, {"charges": "0/-1", "above_valence_band_eV": 2.48, "below_conduction_band_eV": 0.46}], "capture_of_a_carrier": {"charge_before": 1, "captures": "electron", "zero_phonon_line_eV": 2.19, "relaxation_energy_eV": 0.4, "mean_phonon_energy_meV": 30, "huang_rhys_factor": 13.5, "classical_barrier_to_nonradiative_capture_eV": 1.99, "emission_peak_if_radiative_eV": 1.79, "emission_width_at_300_K_eV": 0.36}}}, "DD-RSH-CAM": {"method": {"name": "DD-RSH-CAM supercell at one k-point, with the atoms relaxed from where r²SCAN+rVV10 left them after a search in PBEsol, and corrected for its size, with r²SCAN+rVV10's changes of energy in a larger supercell of 96 atoms", "program": "Our DFT code, after the semilocal runs in VASP 6.6.1, with our own scripts for the search, the relaxations and the size correction", "known_error": "As it's run here, against 42 measured levels of 3d metals on a site (19 in Si or Ge), this method was 0.23 eV off on average, or 19% of the gap (89% at worst), where guessing mid-gap is 24% off. Any that it didn't find in the gap (7) count as at its edge. That missed our pass mark, since it often mistook the change from one guest to another. It gave no value for 3 more. As it's run here, 27 levels of 3d metals were 0.44 eV from measured ones on average, or 51% of their mean depth. We count that as a miss. Any that it didn't find in the gap (7) count as at its edge. It gave no value for 3 more, which may be the harder ones. The tests of the method as it's run here weren't blind: the calculation, and our rules for which values count, were refined after results on those cases had been seen, though nothing was fitted to them."}, "values": {"host_band_gap_eV": 3.75, "stable_charges": [1, 0, -1], "transition_levels": [{"charges": "+1/0", "above_valence_band_eV": 0.65, "below_conduction_band_eV": 3.1}, {"charges": "0/-1", "above_valence_band_eV": 3.28, "below_conduction_band_eV": 0.47}], "capture_of_a_carrier": {"charge_before": 1, "captures": "electron", "zero_phonon_line_eV": 3.1, "relaxation_energy_eV": 0.5, "mean_phonon_energy_meV": 29, "huang_rhys_factor": 17.2, "classical_barrier_to_nonradiative_capture_eV": 3.39, "emission_peak_if_radiative_eV": 2.6, "emission_width_at_300_K_eV": 0.4}}}}, "agreement": "The functionals r²SCAN+rVV10, HSE06 and DD-RSH-CAM agree that this defect can turn positive (a donor level) or negative (an acceptor level), but not on its charges: in r²SCAN+rVV10 it is stable at a charge of +2, +1, 0 and −1; in HSE06 and DD-RSH-CAM at +1, 0 and −1. A level counts here however deep it is, and needn't dope the crystal. Of the levels that can be compared, (+1/0) differs most: r²SCAN+rVV10, HSE06 and DD-RSH-CAM put it 37%, 26% and 17% of the way up their gaps, and differ by 20% of the gap. These results aren't independent: the hybrids start from r²SCAN+rVV10's structures and spins, or from each other's, and try no other charge, and r²SCAN+rVV10 takes HSE06's band edges.", "formation_energy_from_the_elements_in_mid_gap": {"about": "The guest comes from its element at 0 K, and any atom that it replaces returns to its own, so no compound limits their chemical potentials. The Fermi level is in the middle of HSE06's gap, and each method has its own lowest charge there. The elements have r²SCAN's structures and magnetic orders in each method, but for weak moments and moves worth under 0.05 eV, and any change that r²SCAN found in a larger supercell is added in each. Unless it's noted otherwise, the r²SCAN and rev-vdW-DF2 values are VASP's, shifted by our DFT code's difference from it on single points in r²SCAN. The HSE06 value comes from the same code and supercells as its levels, with no dispersion forces. The rev-vdW-DF2 value comes from single points in VASP on r²SCAN's structures and spins, at each charge within 0.5 eV of the lowest in r²SCAN. HSE06's and rev-vdW-DF2's formation energies haven't been checked against measurements. HSE06's value rests on elemental Cr, and a hybrid is poorly suited to a magnetic metal.", "r²SCAN+rVV10": {"program": "VASP, shifted towards our DFT code", "charge": 0, "energy_eV": 1.15}, "HSE06": {"program": "our DFT code", "charge": 0, "energy_eV": 0.71, "by_charge_with_fermi_level_at_valence_band_top_eV": {"+1": -0.04, "0": 0.71, "−1": 3.19}}, "rev-vdW-DF2": {"program": "VASP, shifted towards our DFT code", "charge": 0, "energy_eV": 1.69}, "agreement": {"on_the_sign": "they agree", "spread_eV": 0.98, "spread_as_percent_of_the_mean_size": 83}}, "explaining_quantities": {"about": "These are for the first supercell, and the charges that came out stable, except those whose energy is only an estimate. Each functional relaxes from the last one's structure, and stops once it's predicted to gain under 8 meV more (16 in r²SCAN, after its first step), so distances may be a few hundredths of an Å off its own minimum, or still the last one's. One k-point can split bonds that should be equal, by as much as 6% for a soft centre in a narrow gap, and so a splitting of that size doesn't show a real distortion. A guest's move off its site may be false too. Orbitals are Kohn–Sham ones at the supercell's one k-point, which misses the band edges, and count from that functional's own valence-band top with no correction for the cell's charge, so they aren't transition levels. The nearest atoms needn't all be bonded.", "host_band_edges_on_r²SCAN+rVV10's_structure_with_the_mean_potentials_aligned": {"r²SCAN+rVV10": {"valence_band_top_eV": 0.0, "conduction_band_bottom_eV": 2.42}, "HSE06": {"valence_band_top_eV": -0.35, "conduction_band_bottom_eV": 2.6}}, "host_static_permittivity_in_r²SCAN_principal_values": [7.8, 8.1, 8.1], "r²SCAN+rVV10": {"moments_and_shares": "within VASP's atomic spheres", "nearest_atoms_of_the_replaced_atom_Å": {"Se": [2.47, 2.47, 2.47, 2.47]}, "by_charge": {"+2": {"no_atom_moved_in_this_functional": true, "nearest_atoms_Å": {"Se": [2.35, 2.35, 2.35, 2.35]}, "guest_off_its_site_Å": 0.01, "largest_move_of_a_host_atom_Å": 0.15, "the_cell's_moment_μB": 2, "moment_on_the_guest_μB": 2.29, "highest_filled_orbital": {"eV": -0.29, "percent_on_the_guest": 2}, "lowest_empty_orbital": {"eV": 0.55, "percent_on_the_guest": 58}}, "+1": {"nearest_atoms_Å": {"Se": [2.44, 2.45, 2.45, 2.45]}, "guest_off_its_site_Å": 0.14, "largest_move_of_a_host_atom_Å": 0.18, "the_cell's_moment_μB": 3, "moment_on_the_guest_μB": 2.84, "highest_filled_orbital": {"eV": 0.18, "percent_on_the_guest": 45}, "lowest_empty_orbital": {"eV": 0.86, "percent_on_the_guest": 66}}, "0": {"nearest_atoms_Å": {"Se": [2.51, 2.52, 2.54, 2.55]}, "guest_off_its_site_Å": 0.03, "largest_move_of_a_host_atom_Å": 0.11, "the_cell's_moment_μB": 4, "moment_on_the_guest_μB": 3.37, "highest_filled_orbital": {"eV": 0.98, "percent_on_the_guest": 75}, "lowest_empty_orbital": {"eV": 1.51, "percent_on_the_guest": 78}}, "-1": {"nearest_atoms_Å": {"Se": [2.57, 2.57, 2.58, 2.58]}, "guest_off_its_site_Å": 0.03, "largest_move_of_a_host_atom_Å": 0.12, "the_cell's_moment_μB": 5, "moment_on_the_guest_μB": 3.75, "highest_filled_orbital": {"eV": 2.29, "percent_on_the_guest": 86}, "lowest_empty_orbital": {"eV": 3.48, "percent_on_the_guest": 1}}}}, "HSE06": {"moments_and_shares": "Hirshfeld's and Voronoi's, in our DFT code", "nearest_atoms_of_the_replaced_atom_Å": {"Se": [2.47, 2.47, 2.47, 2.47]}, "by_charge": {"+1": {"nearest_atoms_Å": {"Se": [2.43, 2.43, 2.43, 2.43]}, "guest_off_its_site_Å": 0.13, "largest_move_of_a_host_atom_Å": 0.17, "the_cell's_moment_μB": 3, "moment_on_the_guest_μB": 3.08, "highest_filled_orbital": {"eV": -0.09, "percent_on_the_guest": 17}, "lowest_empty_orbital": {"eV": 1.5, "percent_on_the_guest": 56}}, "0": {"no_atom_moved_in_this_functional": true, "nearest_atoms_Å": {"Se": [2.52, 2.52, 2.54, 2.55]}, "guest_off_its_site_Å": 0.03, "largest_move_of_a_host_atom_Å": 0.11, "the_cell's_moment_μB": 4, "moment_on_the_guest_μB": 3.71, "highest_filled_orbital": {"eV": 0.4, "percent_on_the_guest": 43}, "lowest_empty_orbital": {"eV": 2.63, "percent_on_the_guest": 71}}, "-1": {"no_atom_moved_in_this_functional": true, "nearest_atoms_Å": {"Se": [2.57, 2.57, 2.58, 2.58]}, "guest_off_its_site_Å": 0.03, "largest_move_of_a_host_atom_Å": 0.12, "the_cell's_moment_μB": 5, "moment_on_the_guest_μB": 4.36, "highest_filled_orbital": {"eV": 2.09, "percent_on_the_guest": 71}, "lowest_empty_orbital": {"eV": 4.07, "percent_on_the_guest": 1}}}}, "DD-RSH-CAM": {"moments_and_shares": "Hirshfeld's and Voronoi's, in our DFT code", "nearest_atoms_of_the_replaced_atom_Å": {"Se": [2.48, 2.48, 2.48, 2.48]}, "by_charge": {"+1": {"nearest_atoms_Å": {"Se": [2.44, 2.44, 2.44, 2.45]}, "guest_off_its_site_Å": 0.14, "largest_move_of_a_host_atom_Å": 0.17, "the_cell's_moment_μB": 3, "moment_on_the_guest_μB": 3.14, "highest_filled_orbital": {"eV": -0.28, "percent_on_the_guest": 3}, "lowest_empty_orbital": {"eV": 2.34, "percent_on_the_guest": 59}}, "0": {"nearest_atoms_Å": {"Se": [2.54, 2.55, 2.57, 2.59]}, "guest_off_its_site_Å": 0.02, "largest_move_of_a_host_atom_Å": 0.13, "the_cell's_moment_μB": 4, "moment_on_the_guest_μB": 3.77, "highest_filled_orbital": {"eV": -0.02, "percent_on_the_guest": 15}, "lowest_empty_orbital": {"eV": 4.24, "percent_on_the_guest": 68}}, "-1": {"nearest_atoms_Å": {"Se": [2.6, 2.6, 2.6, 2.6]}, "guest_off_its_site_Å": 0.02, "largest_move_of_a_host_atom_Å": 0.14, "the_cell's_moment_μB": 5, "moment_on_the_guest_μB": 4.48, "highest_filled_orbital": {"eV": 1.8, "percent_on_the_guest": 68}, "lowest_empty_orbital": {"eV": 4.88, "percent_on_the_guest": 1}}}}}, "structure": {"host": {"relaxed_in": "r²SCAN+rVV10", "relaxed_by": "our DFT code", "cell": {"a": 4.081, "c": 5.816}, "sites": [["Mg", "1a", 0, 0, 0], ["Zn", "1c", 0.5, 0.5, 0.5], ["Se", "2g", 0, 0.5, 0.2628]], "starting_structure": "an ordered model of a disordered alloy, made by putting other elements into a structure from the Materials Project or the Crystallography Open Database and relaxing it with the learned potential PET-OMat"}, "defect_in_r²SCAN+rVV10": {"supercell_vectors_Å": [[-4.081, -8.161, -5.816], [4.081, -8.161, 5.816], [-8.161, 4.081, 5.816]], "the_16_nearest_atoms_from_the_guest_by_charge_Å": {"+2": [["Se", 1.97, 0.01, -1.28], ["Se", -0.01, -1.99, 1.26], ["Se", -1.96, 0.0, -1.3], ["Se", 0.0, 1.98, 1.27], ["Mg", 2.08, 2.0, 2.92], ["Mg", 2.07, -2.02, 2.92], ["Mg", -2.07, 2.01, 2.93], ["Mg", -2.08, -2.02, 2.92], ["Mg", -1.99, -2.08, -2.95], ["Mg", 2.03, -2.07, -2.93], ["Mg", -2.0, 2.08, -2.95], ["Mg", 2.03, 2.08, -2.94], ["Zn", -4.15, 0.01, 0.09], ["Zn", 4.17, -0.01, 0.09], ["Zn", 0.02, 4.19, -0.1], ["Zn", 0.0, -4.19, -0.12]], "+1": [["Se", 2.15, 0.01, -1.15], ["Se", -2.14, 0.0, -1.18], ["Se", 0.0, 1.98, 1.44], ["Se", 0.01, -1.99, 1.43], ["Mg", 2.06, -2.05, -2.75], ["Mg", -2.03, 2.05, -2.78], ["Mg", -2.04, -2.05, -2.78], ["Mg", 2.07, 2.06, -2.76], ["Zn", -0.01, 4.13, 0.08], ["Zn", 0.02, -4.14, 0.06], ["Mg", -2.05, 2.0, 3.03], ["Mg", 2.07, 2.0, 3.02], ["Mg", -2.05, -2.03, 3.03], ["Mg", 2.07, -2.02, 3.02], ["Zn", -4.22, 0.0, 0.21], ["Zn", 4.26, -0.01, 0.2]], "0": [["Se", 0.04, 2.06, 1.44], ["Se", -0.07, -2.04, 1.48], ["Se", 2.1, 0.08, -1.43], ["Se", -2.12, -0.03, -1.42], ["Zn", -0.02, -4.05, 0.03], ["Mg", 2.04, -2.0, -2.91], ["Zn", -0.01, 4.08, 0.0], ["Mg", -2.06, 2.04, -2.9], ["Zn", 4.1, 0.04, 0.0], ["Mg", 2.02, -2.03, 2.94], ["Mg", -2.05, 2.05, 2.92], ["Zn", -4.12, 0.0, 0.0], ["Mg", -2.08, -2.05, -2.93], ["Mg", 2.07, 2.06, 2.95], ["Mg", 2.05, 2.1, -2.95], ["Mg", -2.11, -2.03, 2.97]], "-1": [["Se", -2.15, 0.0, -1.4], ["Se", 2.15, 0.01, -1.41], ["Se", -0.01, -2.12, 1.46], ["Se", -0.01, 2.13, 1.45], ["Mg", 2.04, -2.02, -2.87], ["Mg", -2.05, 2.03, -2.87], ["Mg", -2.06, -2.02, -2.87], ["Mg", 2.05, 2.04, -2.88], ["Zn", 0.0, -4.09, 0.06], ["Zn", -0.02, 4.09, 0.05], ["Mg", 2.02, -2.05, 2.92], ["Mg", 2.02, 2.06, 2.92], ["Mg", -2.04, 2.06, 2.91], ["Mg", -2.03, -2.04, 2.93], ["Zn", 4.11, 0.01, -0.01], ["Zn", -4.12, 0.0, -0.01]]}}}, "notes": {"on all the methods": ["Charges from +4 to −2 were calculated, in a supercell of 48 atoms whose images lie 10.8 Å apart. There, at one mean-value k-point, away from Γ, VASP relaxed 61 defect structures with PBEsol, and then, with r²SCAN+rVV10, the best at each charge that the defect held. A relaxation stops, often at its first step in the second functional, once it is predicted to gain under 4 meV more in the first or 8 meV in the second (16 after its first step), and that gain is counted. One that runs out of steps may have up to 50 meV left. The size correction (after Kumagai and Oba) uses a static permittivity of 7.8 to 8.1 by axis. Of the structures in PBEsol, 24 began from random distortions, at charges of +2, +1, 0 and −1. Where PBEsol left other forms near the best there, the lowest few were relaxed in r²SCAN+rVV10 too. That stage found no clearly lower state that is counted.", "Only the nearest neighbours are listed, so longer bonds may be left out.", "Every value leaves out spin–orbit coupling, which in r²SCAN+rVV10 narrows the host's gap by 0.12 eV (5%).", "The host was relaxed with its symmetry kept. On a coarser k-mesh that both codes took, VASP's gap with the supercell's PAW files differs from our DFT code's in HSE06 by −0.015 eV (−0.5%), and in DD-RSH-CAM by −0.023 eV (−0.6%).", "DD-RSH-CAM's share of exact exchange comes from the electronic permittivity in r²SCAN, and wasn't made self-consistent. Fitted to the screening in the random-phase approximation on r²SCAN's bands, its inverse range is 1.19 Å⁻¹.", "The search can still miss a lower structure. In 91 settled defects of a random sample, twelve further random starting structures at each charge that they held lowered the least energy at some Fermi level by over 0.1 eV in 11, in r²SCAN's first supercell. The median of those falls was 0.4 eV (17% of the gap), and the largest 1.9 eV. Counting unstable charges too, 27 of 424 states fell by over 0.1 eV. This record's values include no such further random structures.", "To scale any error here, 0.1 eV is 3.4% of this crystal's gap in HSE06. The tests and other runs of ours that the methods' notes cite mostly used earlier builds of the programs."], "on r²SCAN+rVV10": ["Aligned by the mean electrostatic potential, HSE06's valence-band top lies 0.35 eV below r²SCAN+rVV10's, and its conduction-band bottom 0.18 eV above r²SCAN+rVV10's, whose gap is 2.42 eV with the supercell's settings. Unless it is said below, a deep level stays put while those edges move, so its depth changes by that edge's shift.", "With r²SCAN+rVV10, VASP also relaxed the states that are stable or nearly so in a larger supercell, of 96 atoms whose images lie 14.2 Å apart, and corrected them likewise. That changed their energies by +0.01 eV at +2, +0.02 eV at +1, +0.04 eV at 0 and −0.01 eV at −1. The results include those changes, while the structures and the relaxation that follows a capture are the first cell's. Any other charge takes the change of the nearest one that was repeated. Counting from the valence-band top, the first cell alone gave (+2/+1) at 0.11 eV; (+1/0) at 1.07 eV; (0/−1) at 2.39 eV.", "At a charge of +2, with two unpaired electrons and 84% of the atoms' spin on one Cr, it has 4 Se at 2.35 Å, where Zn had 4 Se at 2.46 Å. At a charge of +1, with three unpaired electrons and 91% of the atoms' spin on one Cr, it has 4 Se at 2.45 Å, where Zn had 4 Se at 2.46 Å. At a charge of 0, with four unpaired electrons and 96% of the atoms' spin on one Cr, it has 4 Se at 2.51 to 2.55 Å, where Zn had 4 Se at 2.46 Å. At a charge of −1, with five unpaired electrons and 96% of the atoms' spin on one Cr, it has 4 Se at 2.57 Å, where Zn had 4 Se at 2.46 Å.", "These energies put the crystal 29 meV per atom above its competing phases of other formulas, which is within the functional's error, so it is taken as level with them, which narrows the chemical potentials' range or fixes them.", "At a charge of +1 the defect can capture an electron from the conduction-band bottom, which frees 1.86 eV. The atoms then move, by 4.2 amu^½ Å in mass-weighted distance, and give 0.33 eV to phonons, so the emission peaks at 1.53 eV. Of that relaxation, 0.12 eV is the correction for the cell's size, mostly for the ions' polarisation beyond it. The motion and its forces are only those within the cell. By the forces that set off that motion, the phonons' mean energy is 31 meV, and so the Huang–Rhys factor is 11. That makes the band 0.24 eV wide at half its height in the cold, and 0.32 eV at 300 K. The two states' parabolas cross 1.8 eV up, which is the classical barrier to capture without light. Any error in HSE06's gap passes into these energies. Stiff modes rule the phonons' mean energy, so the Huang–Rhys factor is a lower bound. This isn't the light of a transition within Cr's own d or f shells, which wasn't calculated. In our tests of an earlier version of this method in GaN, emission peaks were 0.15 to 0.9 eV too low, or 4 to 26% of its gap.", "Where Cr has a partly filled d or f shell, its levels are less sure, since r²SCAN misplaces such a shell. That near the valence-band top, and at so high a charge, (+2/+1) may not lie in the gap at all, given the error of the correction for the cell's size.", "No formation energy is given at a charge of +4 or −2, where the spin that lay lowest in PBEsol had some of its charge in a band, so that the one that was kept may be an excited state.", "With the Fermi level less than 0.12 eV above the valence-band top its energy is below zero, so it would form until it had pushed the Fermi level back.", "The level (+2/+1) lies inside r²SCAN's own valence band, and would leave the gap if it moved with that edge to HSE06's. HSE06 often makes so wide a gap too narrow, by a few tenths of an eV or, in the widest, by over 2 eV, so levels may lie further from one edge or both than is given, and one just inside the true gap may be missed. The edges' error also passes into the formation energies of charged states, and of those with a shallow or localised carrier.", "The chemical potentials rest on energies at 0 K in r²SCAN+rVV10, by our DFT code, of the elements, the host and any competing phases, each relaxed within its symmetry and searched for lower magnetic states in small cells. Those phases were picked from lists of known and predicted crystals by earlier calculations and learned potentials' estimates, so one may have been missed. Unmeasured cells that seem to be only the host with a little of the guest weren't counted."], "on HSE06": ["Our DFT code then relaxed the perfect cell and eight of the defect's structures in HSE06, on the same lattice but without dispersion forces. The perfect cell's atoms moved by up to 0.01 Å, which gained 0.00 eV, and the defect's structures were given the same moves beforehand. The valence-band top and the gap of 2.94 eV are HSE06's by our DFT code for the crystal's own cell, whose atoms were relaxed likewise, but on a k-mesh and with its symmetry kept. That hardly changed the gap.", "At each structure's end our DFT code searched for a lower electronic state, with the net spin free. The atoms were held in that search, so it can miss a state that is lower only once they have moved. At a charge of +4 it found a state 0.14 eV lower, with a net moment of 0.0 μB, which isn't counted, since a carrier is in a band or a wide orbital there, which gains too much by exchange with itself in so small a cell. At a charge of −2 it found a state 3.23 eV lower, with a net moment of 4.0 μB, which isn't counted, since a carrier is in a band or a wide orbital there, which gains too much by exchange with itself in so small a cell.", "With r²SCAN+rVV10, VASP also relaxed the states that are stable or nearly so in a larger supercell, of 96 atoms whose images lie 14.2 Å apart, and corrected them likewise. That changed their energies by +0.01 eV at +2, +0.02 eV at +1, +0.04 eV at 0 and −0.01 eV at −1. HSE06 wasn't run in that cell, and its energies at those charges are given the same changes. Any other charge takes the change of the nearest one that was repeated.", "As the Fermi level rises through the gap, the defect's charge goes from +1 to 0, then −1. (+1/0) lies 0.75 eV above the valence-band top and 2.19 eV below the conduction-band bottom. (0/−1) lies 2.48 eV above the valence-band top and 0.46 eV below the conduction-band bottom.", "Counting from the valence-band top, the study from r²SCAN+rVV10's energies, in the same gap, has (+2/+1) at 0.13 eV; (+1/0) at 1.08 eV; (0/−1) at 2.34 eV.", "At a charge of +1, with three unpaired electrons and 94% of the atoms' spin on one Cr, it has 4 Se at 2.43 Å, where Zn had 4 Se at 2.47 Å. At a charge of 0, with four unpaired electrons and 93% of the atoms' spin on one Cr, it has 4 Se at 2.52 to 2.55 Å, where Zn had 4 Se at 2.47 Å. At a charge of −1, with five unpaired electrons and 87% of the atoms' spin on one Cr, it has 4 Se at 2.58 Å, where Zn had 4 Se at 2.47 Å.", "The defect's own relaxation in HSE06 gained 0.09 eV at +4, 0.01 eV at +2, 0.01 eV at +1, 0.00 eV at 0, 0.00 eV at −1 and 0.02 eV at −2.", "At a charge of +1 the defect can capture an electron from the conduction-band bottom, which frees 2.19 eV. The atoms then move, by 4.3 amu^½ Å in mass-weighted distance, and give 0.40 eV to phonons, so the emission peaks at 1.79 eV. Of that relaxation, 0.12 eV is the correction for the cell's size, mostly for the ions' polarisation beyond it. The motion and its forces are only those within the cell. By the forces that set off that motion, the phonons' mean energy is 30 meV, and so the Huang–Rhys factor is 13. That makes the band 0.26 eV wide at half its height in the cold, and 0.36 eV at 300 K. The two states' parabolas cross 2.0 eV up, which is the classical barrier to capture without light. Any error in HSE06's gap passes into these energies. Stiff modes rule the phonons' mean energy, so the Huang–Rhys factor is a lower bound. This isn't the light of a transition within Cr's own d or f shells, which wasn't calculated. This hybrid's light, as it's calculated here, wasn't checked against measurement.", "Where Cr has a partly filled d or f shell, its levels are less sure, since its starting structures and spins come from semilocal functionals, and a hybrid too can misplace such a shell.", "HSE06 often makes so wide a gap too narrow, by a few tenths of an eV or, in the widest, by over 2 eV, so levels may lie further from one edge or both than is given, and one just inside the true gap may be missed."], "on DD-RSH-CAM": ["Our DFT code then relaxed the perfect cell and eight of the defect's structures in DD-RSH-CAM, on the same lattice but without dispersion forces. The perfect cell's atoms moved by up to 0.02 Å, which gained 0.04 eV, and the defect's structures were given the same moves beforehand. The valence-band top and the gap of 3.75 eV are DD-RSH-CAM's by our DFT code for the crystal's own cell, whose atoms were relaxed likewise, but on a k-mesh and with its symmetry kept. That widened the gap by 0.01 eV. DD-RSH-CAM's share of exact exchange falls from 100% at short range to 19% at long range, which is the inverse of the crystal's electronic permittivity, and is half way between at 0.4 Å.", "At each structure's end our DFT code searched for a lower electronic state, with the net spin free. The atoms were held in that search, so it can miss a state that is lower only once they have moved. At a charge of +4 it found a state 1.07 eV lower, with a net moment of 0.0 μB, which isn't counted, since a carrier is in a band or a wide orbital there, which gains too much by exchange with itself in so small a cell. At a charge of −2 it found a state 4.02 eV lower, with a net moment of 6.0 μB, which isn't counted, since a carrier is in a band or a wide orbital there, which gains too much by exchange with itself in so small a cell.", "With r²SCAN+rVV10, VASP also relaxed the states that are stable or nearly so in a larger supercell, of 96 atoms whose images lie 14.2 Å apart, and corrected them likewise. That changed their energies by +0.01 eV at +2, +0.02 eV at +1, +0.04 eV at 0 and −0.01 eV at −1. DD-RSH-CAM wasn't run in that cell, and its energies at those charges are given the same changes. Any other charge takes the change of the nearest one that was repeated.", "As the Fermi level rises through the gap, the defect's charge goes from +1 to 0, then −1. (+1/0) lies 0.65 eV above the valence-band top and 3.10 eV below the conduction-band bottom. (0/−1) lies 3.28 eV above the valence-band top and 0.47 eV below the conduction-band bottom.", "Counting from the valence-band top, the study from r²SCAN+rVV10's energies, in HSE06's gap of 2.9 eV, has (+2/+1) at 0.13 eV; (+1/0) at 1.08 eV; (0/−1) at 2.34 eV. That puts (+2/+1) 2.82 eV, (+1/0) 1.86 eV and (0/−1) 0.60 eV below HSE06's conduction-band bottom.", "At a charge of +1, with three unpaired electrons and 94% of the atoms' spin on one Cr, it has 4 Se at 2.44 Å, where Zn had 4 Se at 2.47 Å. At a charge of 0, with four unpaired electrons and 94% of the atoms' spin on one Cr, it has 4 Se at 2.54 to 2.59 Å, where Zn had 4 Se at 2.47 Å. At a charge of −1, with five unpaired electrons and 90% of the atoms' spin on one Cr, it has 4 Se at 2.60 Å, where Zn had 4 Se at 2.47 Å.", "The defect's own relaxation in DD-RSH-CAM gained 0.20 eV at +4, 0.04 eV at +2, 0.01 eV at +1, 0.01 eV at 0, 0.01 eV at −1 and 0.12 eV at −2.", "At a charge of +1 the defect can capture an electron from the conduction-band bottom, which frees 3.10 eV. The atoms then move, by 4.6 amu^½ Å in mass-weighted distance, and give 0.50 eV to phonons, so the emission peaks at 2.60 eV. Of that relaxation, 0.13 eV is the correction for the cell's size, mostly for the ions' polarisation beyond it. The motion and its forces are only those within the cell. By the forces that set off that motion, the phonons' mean energy is 29 meV, and so the Huang–Rhys factor is 17. That makes the band 0.28 eV wide at half its height in the cold, and 0.40 eV at 300 K. The two states' parabolas cross 3.4 eV up, which is the classical barrier to capture without light. Any error in DD-RSH-CAM's gap passes into these energies. Stiff modes rule the phonons' mean energy, so the Huang–Rhys factor is a lower bound. This isn't the light of a transition within Cr's own d or f shells, which wasn't calculated. This hybrid's light, as it's calculated here, wasn't checked against measurement.", "Where Cr has a partly filled d or f shell, its levels are less sure, since its starting structures and spins come from semilocal functionals, and a hybrid too can misplace such a shell."]}, "run_times": ["HSE06 single point, with a search for lower states, in our DFT code, 2 runs (48 atoms): 342 to 1,092 s each on 8 vCPUs (Intel Xeon).", "HSE06 relaxation, with a search for lower states, in our DFT code, 10 runs (48 atoms): 229 to 2,135 s each on 8 vCPUs (AMD EPYC, Intel Xeon).", "HSE06 band edges of the host in our DFT code, 2 runs (4 atoms): 8 s each on 16 vCPUs (AMD EPYC).", "HSE06 relaxation of the host's own cell in our DFT code (4 atoms): 27 s on 8 vCPUs (Intel Xeon).", "DD-RSH-CAM single point, with a search for lower states, in our DFT code, 2 runs (48 atoms): 357 to 1,651 s each on 8 vCPUs (AMD EPYC, Intel Xeon).", "DD-RSH-CAM relaxation, with a search for lower states, in our DFT code, 10 runs (48 atoms): 247 to 6,496 s each on 8 vCPUs (AMD EPYC, Intel Xeon).", "DD-RSH-CAM band edges of the host in our DFT code, 2 runs (4 atoms): 10 to 22 s each on 16 vCPUs (AMD EPYC, Intel Xeon).", "DD-RSH-CAM relaxation of the host's own cell in our DFT code (4 atoms): 16 s on 8 vCPUs (Intel Xeon).", "HSE06 single point of a reference in our DFT code, 2 runs (2 atoms): 23 to 29 s each on 8 vCPUs (AMD EPYC).", "r²SCAN+rVV10 single point, with a search for lower states, in our DFT code, 5 runs (48 atoms): 64 to 164 s each on 8 vCPUs (AMD EPYC, Intel Xeon).", "r²SCAN+rVV10 single point of a reference in our DFT code, 2 runs (2 atoms): 6 to 7 s each on 8 vCPUs (AMD EPYC, Intel Xeon)."]}